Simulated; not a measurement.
{"formula": "C11H15N5S", "space_group": "P-1", "property": "orbital make-up of the electronic states", "method": {"name": "r²SCAN+rVV10, with Löwdin's projections of the states", "program": "our DFT code", "known_error": "In our tests on 61 crystals, our DFT code and VASP agreed within 0.05 eV on a centre and 1 point on a share nine times in ten, but another choice of orbitals often changes a share by 10 to 60% of itself, and typically moves a centre by 0.1 eV, or by 0.3 for an early metal's d and 0.7 for a metal's p."}, "notes": ["Our DFT code projects the states on free atoms' orbitals, made orthogonal by Löwdin's method, and our own script averages over energy, so counts and shares are approximate.", "A shell's centre is the mean energy of the middle 80% of its filled states, over all its element's atoms, and its marks are the means around their 10% and 90% points. Its count includes its share of the bonds, so a formally empty shell has one too.", "What a shell has below the lowest energy that is counted, as in the 2s bands of N, O and F, is left out, so its count can be short.", "Energies are from the valence-band top, and states are counted down to −12 eV. A shell may have gaps between its marks, so its centre is a mean and needn't be a level. Weight in a distant band can pull a mark far out, and the centre too.", "The shares of the highest filled and the lowest empty state are means over any states that are degenerate with them. Those within 0.3 eV can differ, since a flatter band nearby can outweigh that state.", "The rest of the states lies in shells that aren't named, such as most elements' outer s, or in no orbital, as between the atoms.", "The remaining notes are on the crystal's structure and ground state.", "In a crystal of molecules, the gap in r²SCAN+rVV10 was typically 35 to 45% narrower than by G₀W₀ in our tests."], "values": {"filled_shells": {"C 2p": {"electrons_per_atom": 2.7, "centre_eV": -5.34, "lower_mark_eV": -9.3, "upper_mark_eV": -2.0}, "H 1s": {"electrons_per_atom": 0.6, "centre_eV": -5.84, "lower_mark_eV": -10.0, "upper_mark_eV": -2.9}, "N 2p": {"electrons_per_atom": 3.7, "centre_eV": -4.15, "lower_mark_eV": -9.7, "upper_mark_eV": -0.7}, "S 3p": {"electrons_per_atom": 4.0, "centre_eV": -2.05, "lower_mark_eV": -6.0, "upper_mark_eV": -0.1}}, "shares_within_0.3_eV_of_the_valence_band_top_percent": {"S 3p": 73, "C 2p": 10, "N 2p": 10, "H 1s": 4, "the rest": 3}, "shares_within_0.3_eV_of_the_conduction_band_bottom_percent": {"C 2p": 64, "N 2p": 23, "S 3p": 4, "H 1s": 2, "the rest": 7}, "shares_of_the_highest_filled_state_percent": {"S 3p": 73, "C 2p": 11, "N 2p": 10, "H 1s": 4, "the rest": 3}, "shares_of_the_lowest_empty_state_percent": {"C 2p": 63, "N 2p": 23, "S 3p": 5, "H 1s": 1, "the rest": 7}}, "structure": {"cell": {"a": 7.46, "b": 9.557, "c": 9.649, "alpha": 115.25, "beta": 104.8, "gamma": 96.27}, "sites": [["C", "2i", 0.0036, 0.0922, 0.3772], ["C", "2i", 0.0185, 0.0399, 0.7914], ["C", "2i", 0.0903, 0.5016, 0.8336], ["C", "2i", 0.1234, 0.7444, 0.2243], ["C", "2i", 0.2482, 0.3857, 0.4639], ["C", "2i", 0.3491, 0.3265, 0.3431], ["C", "2i", 0.4341, 0.3405, 0.1357], ["C", "2i", 0.4436, 0.2065, 0.3348], ["C", "2i", 0.4446, 0.7792, 0.25], ["C", "2i", 0.4678, 0.8488, 0.7812], ["C", "2i", 0.4713, 0.7802, 0.8827], ["H", "2i", 0.075, 0.6221, 0.8635], ["H", "2i", 0.1143, 0.9395, 0.5852], ["H", "2i", 0.1008, 0.9865, 0.1706], ["H", "2i", 0.1529, 0.244, 0.7891], ["H", "2i", 0.1506, 0.0496, 0.8803], ["H", "2i", 0.1372, 0.1076, 0.468], ["H", "2i", 0.1473, 0.4609, 0.7333], ["H", "2i", 0.1917, 0.5042, 0.9393], ["H", "2i", 0.2111, 0.5512, 0.2356], ["H", "2i", 0.2481, 0.5107, 0.5004], ["H", "2i", 0.3157, 0.3732, 0.571], ["H", "2i", 0.3963, 0.9438, 0.7913], ["H", "2i", 0.4003, 0.8171, 0.9727], ["H", "2i", 0.4312, 0.3987, 0.0603], ["H", "2i", 0.4447, 0.1565, 0.4168], ["N", "2i", 0.0289, 0.1939, 0.7947], ["N", "2i", 0.0966, 0.5979, 0.2102], ["N", "2i", 0.2938, 0.8333, 0.2528], ["N", "2i", 0.3446, 0.3924, 0.2447], ["N", "2i", 0.4078, 0.2532, 0.7503], ["S", "2i", 0.0049, 0.7161, 0.616]], "relaxed_in": "r²SCAN+rVV10", "starting_structure": "a measured one from the Crystallography Open Database"}, "ground_state": {"method": "r²SCAN+rVV10", "program": "our DFT code", "energy_above_hull_meV_per_atom": 181, "magnetic_order": "none"}, "notes_on_the_results": {"notes": ["The remaining notes are on the crystal's structure and ground state.", "Its volume ends 7% smaller than in the measured structure from which it began. The calculation leaves out thermal and zero-point expansion."]}, "run_times": {"this_property": ["Our DFT code, r²SCAN+rVV10 single point with density of states (64 atoms, 36 k-points, 392-point k-mesh for the density of states): 2.0 min on 16 vCPUs (AMD EPYC)."]}}